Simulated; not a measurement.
{"formula": "Fe2Ni", "space_group": "Cmcm", "property": "shifts of the vibrations at Γ with pressure", "method": {"name": "harmonic modes at Γ, from force constants by displacements in r²SCAN, in cells with 2% less and more volume, with the shape and atoms relaxed, in the same magnetic order", "program": "The DFT code, with our own scripts for the modes and their slopes", "known_error": "In our only test on a metal, Sb, the slope was nearly twice the measured one, while in 14 insulators without moments, half of 62 measured slopes, all under 10 cm⁻¹ per GPa, were met within 0.4."}, "notes": ["A Grüneisen parameter is −d ln ν/d ln V, and a slope is that times the frequency over the bulk modulus, both at zero pressure and 0 K.", "In our tests, two codes' Grüneisen parameters differed by up to 0.15 for lines above 170 cm⁻¹, and mostly by up to 0.4 for those from 90 to 150, and none under 90 was compared. For a line near 90 cm⁻¹ that pressure softens fast, they were −5.9 and −4.4.", "In our tests on 20 non-magnetic metals in r²SCAN, 1.5 times the k-points along each axis changed the highest line's Grüneisen parameter by 3% or less in 18, and by 10 and 14% in the other two.", "The k-points can move a metal's low modes far: in our tests a denser mesh raised one by half in one metal, and made a large imaginary one real in another.", "The remaining notes are on the crystal's structure and ground state.", "r²SCAN puts the magnetic metals Cr, Fe and Co too low in energy beside many of their compounds, so one that has been made can seem unstable, most of all where that element is among its competing phases.", "r²SCAN can give a metal moments that are too large, or that the real one lacks, and can choose the wrong order."], "caution": "Some of these results are doubtful; see the notes after them.", "values": {"highest_mode_slope_cm-1_per_GPa": 3.2, "highest_mode_gruneisen_parameter": 1.85, "least_gruneisen_parameter_of_modes_from_50_cm-1": 1.12, "modes": [{"frequency_cm-1": 154, "symmetry": "B1u", "allowed_in": "infrared", "gruneisen_parameter": 1.7, "slope_cm-1_per_GPa": 1.4, "kinetic_energy_and_motion": "Fe 79%, Ni 21%"}, {"frequency_cm-1": 162, "symmetry": "B3u", "allowed_in": "infrared", "gruneisen_parameter": 2.1, "slope_cm-1_per_GPa": 1.8, "kinetic_energy_and_motion": "Fe 77%, Ni 23%"}, {"frequency_cm-1": 167, "symmetry": "B1g", "allowed_in": "Raman", "gruneisen_parameter": 2.2, "slope_cm-1_per_GPa": 2.0, "kinetic_energy_and_motion": "Ni 90%"}, {"frequency_cm-1": 172, "symmetry": "B3g", "allowed_in": "Raman", "gruneisen_parameter": 1.27, "slope_cm-1_per_GPa": 1.2, "kinetic_energy_and_motion": "Ni 55%, Fe 45%"}, {"frequency_cm-1": 199, "symmetry": "B1g", "allowed_in": "Raman", "gruneisen_parameter": 1.72, "slope_cm-1_per_GPa": 1.9, "kinetic_energy_and_motion": "Fe 95%"}, {"frequency_cm-1": 211, "symmetry": "Ag", "allowed_in": "Raman", "gruneisen_parameter": 1.12, "slope_cm-1_per_GPa": 1.3, "kinetic_energy_and_motion": "Fe 50%, Ni 50%"}, {"frequency_cm-1": 227, "symmetry": "B2u", "allowed_in": "infrared", "gruneisen_parameter": 1.77, "slope_cm-1_per_GPa": 2.2, "kinetic_energy_and_motion": "Ni 56%, Fe 44%"}, {"frequency_cm-1": 240, "symmetry": "B1u", "allowed_in": "infrared", "gruneisen_parameter": 2.0, "slope_cm-1_per_GPa": 2.6, "kinetic_energy_and_motion": "Fe 56%, Ni 44%"}, {"frequency_cm-1": 248, "symmetry": "Ag", "allowed_in": "Raman", "gruneisen_parameter": 1.52, "slope_cm-1_per_GPa": 2.0, "kinetic_energy_and_motion": "Fe 75%, Ni 25%"}, {"frequency_cm-1": 271, "symmetry": "B3u", "allowed_in": "infrared", "gruneisen_parameter": 1.89, "slope_cm-1_per_GPa": 2.8, "kinetic_energy_and_motion": "Fe 57%, Ni 43%"}, {"frequency_cm-1": 271, "symmetry": "B3g", "allowed_in": "Raman", "gruneisen_parameter": 1.76, "slope_cm-1_per_GPa": 2.6, "kinetic_energy_and_motion": "Fe 66%, Ni 34%"}, {"frequency_cm-1": 274, "symmetry": "Ag", "allowed_in": "Raman", "gruneisen_parameter": 1.6, "slope_cm-1_per_GPa": 2.4, "kinetic_energy_and_motion": "Fe 75%, Ni 25%"}, {"frequency_cm-1": 279, "symmetry": "B2u", "allowed_in": "infrared", "gruneisen_parameter": 1.99, "slope_cm-1_per_GPa": 3.0, "kinetic_energy_and_motion": "Fe 91%"}, {"frequency_cm-1": 288, "symmetry": "B1g", "allowed_in": "Raman", "gruneisen_parameter": 1.68, "slope_cm-1_per_GPa": 2.6, "kinetic_energy_and_motion": "Fe 95%"}, {"frequency_cm-1": 322, "symmetry": "B3g", "allowed_in": "Raman", "gruneisen_parameter": 1.85, "slope_cm-1_per_GPa": 3.2, "kinetic_energy_and_motion": "Fe 89%"}], "bulk_modulus_GPa": 185, "percent_change_of_axes_for_1_percent_of_volume": {"a": 0.3, "b": 0.41, "c": 0.28}}, "measured": ["Measured on Fe2Ni (alloy, Fm-3m): bulk modulus 101.6 GPa (298 K, adiabatic)."], "structure": {"cell": {"a": 3.228, "b": 11.513, "c": 3.736}, "sites": [["Fe", "4c", 0, 0.0829, 0.25], ["Fe", "4c", 0, 0.7511, 0.25], ["Ni", "4c", 0, 0.4214, 0.25]], "relaxed_in": "r²SCAN", "starting_structure": "a calculated one from the Alexandria database"}, "ground_state": {"method": "r²SCAN", "program": "dft", "energy_above_hull_meV_per_atom": 37, "magnetic_order": "ferromagnetic"}, "notes_on_the_results": {"notes": ["If it's really a metal, free electrons largely hide the infrared lines.", "A separate calculation of its harmonic spectrum, by frozen waves, found no imaginary mode at its own wavevectors.", "The remaining notes are on the crystal's structure and ground state.", "Learned potentials relaxed some other structures of this formula and put them higher, and DFT didn't calculate them, so one may still be lower."]}, "run_times": {"this_property": ["r²SCAN relaxation in a fixed cell, 8 runs (6 atoms, 1,200 k-points, spin-polarised): from 13 s (1 step) to 21 s (3 steps) on 16 vCPUs (AMD EPYC), summing to 2.3 min.", "r²SCAN finite-difference Γ-point phonons with their ground state, 3 runs (6 atoms, 1,200 k-points, spin-polarised): 3.6 to 8.4 min each on 16 vCPUs, summing to 16 min.", "Together these used 4.9 vCPU-hours."]}}